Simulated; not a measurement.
{"formula": "NaAlGe", "space_group": "P4/nmm", "property": "sound speeds, the Debye temperature, and rough estimates of the thermal conductivity", "method": {"name": "Christoffel's equation for sound, starting from the crystal as relaxed in RPBE", "program": "dft", "run_in": "RPBE", "by_quantity": ["Debye temperature, longitudinal speed of sound, transverse speed of sound: RPBE, from the elastic constants"], "in_general": "The elastic constants, from strained cells in the ground state's own method, give the speeds and the Debye temperature. Cahill's model gives the conductivity of a glass, and Slack's formula a rough one for the crystal, with no scattering calculated and the anharmonicity guessed from Poisson's ratio. In our test on 51 measured crystals, with r²SCAN's elastic constants, Slack's was typically off by a factor of 2.6, either way. The ground state's own program gives the stresses. Our own scripts fit the elastic constants to them, and apply the published formulas."}, "values": {"longitudinal_sound_speed_of_a_polycrystal_in_km/s": 4.45, "shear_sound_speed_of_a_polycrystal_in_km/s": 2.53, "Debye_mean_of_the_sound_speeds_in_km/s": 2.81, "highest_sound_speed_in_any_direction_in_km/s": 4.92, "lowest_sound_speed_in_any_direction_in_km/s": 2.23, "acoustic_impedance_of_a_polycrystal_in_MRayl": 13.4, "Debye_temperature_from_the_elastic_constants_in_K": 296, "least_lattice_thermal_conductivity_at_300_K_by_Cahill's_model_in_W/(m_K)": 0.62, "lattice_thermal_conductivity_at_300_K_by_Slack's_formula_in_W/(m_K)": null}, "structure": {"origin_choice": 2, "cell": {"a": 4.227, "c": 7.548}, "sites": [["Na", "2c", 0.25, 0.25, 0.3595], ["Al", "2a", 0.75, 0.25, 0], ["Ge", "2c", 0.25, 0.25, 0.7872]], "relaxed_in": "RPBE", "starting_structure": "a measured one from the Crystallography Open Database"}, "notes_on_the_results": {"notes": ["Sound, from the elastic constants by the DFT code's RPBE: in a polycrystal 4.45 km/s lengthwise and 2.53 in shear, from a bulk modulus of 33.8 GPa, a shear modulus of 19.4 GPa and a density of 3.02 g/cm³. Its acoustic impedance is 13.4 MRayl.", "The three waves' speeds in km/s are 4.92, 2.45 and 2.23 along a; 4.17, 2.45 and 2.45 along c. Over all directions they range from 2.23 to 4.92.", "Debye temperature: 296 K, from a mean speed of 2.81 km/s, which is over the single crystal's directions and weights the slowest waves most.", "Cahill's model gives 0.62 W/(m K) at 300 K for the conductivity that its lattice would have as a glass, which is roughly the least that it could have.", "In RPBE it is a metal, whose electrons carry and scatter heat, so Slack's estimate is left out."]}, "run_times": {"this_calculation": ["RPBE relaxation in a fixed cell for the elastic constants, 4 runs (6 atoms, 2,304 k-points, 4 steps): 13 to 51 s each on 16 vCPUs (AMD EPYC), summing to 2.0 min."]}}